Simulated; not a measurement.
{"formula": "Cs3Tl2Cl9", "space_group": "R-3c", "property": "band gap under pressure", "method": {"name": "r²SCAN+rVV10, from cells of slightly less and more volume with the shape and atoms relaxed, at 0 K", "program": "dft", "known_error": "In our tests of r²SCAN on nine mostly stiff crystals without moments, the gap's dE/d ln V was on average 1.0 eV from the measured one and its dE/dP 7 meV per GPa, though a soft crystal's error per GPa can be many times that."}, "notes": ["The slopes leave out spin–orbit coupling, which can change them.", "The remaining notes are on the crystal's structure and ground state.", "The gap of a halide in r²SCAN+rVV10 is typically 25 to 35% too narrow, by our tests."], "caution": "Some of these results are doubtful; see the notes after them.", "values": {"gap_slope_with_pressure_meV_per_GPa": -30.8, "gap_slope_with_log_volume_eV": 0.56, "least_direct_gap_slope_with_log_volume_eV": 0.22, "hydrostatic_bulk_modulus_GPa": 18.2}, "structure": {"cell": {"a": 12.75, "c": 18.102}, "sites": [["Cs", "18e", 0.3384, 0, 0.25], ["Tl", "12c", 0, 0, 0.1474], ["Cl", "18e", 0.8422, 0, 0.25], ["Cl", "36f", 0.0036, 0.1783, 0.4134]], "relaxed_in": "r²SCAN+rVV10", "starting_structure": "a measured one from the Crystallography Open Database"}, "ground_state": {"method": "r²SCAN+rVV10", "program": "dft", "energy_above_hull_meV_per_atom": 0, "band_gap_eV": 2.57, "band_gap_with_spin_orbit_eV": 2.58, "magnetic_order": "none"}, "notes_on_the_results": {"notes": ["With 2% less and more volume (steps of 0.02 in ln V), and the shape and atoms relaxed, the pressure changes by +0.39 and −0.34 GPa, which is a bulk modulus of 18.2 GPa. Each 1% of volume changes a by 0.29% and c by 0.43%.", "The r²SCAN+rVV10 gap changes by −11 meV when squeezed and by +12 meV when stretched, so dE/d ln V is 0.56 eV and dE/dP is −30.8 meV per GPa.", "The least direct gap changes by −4 meV when squeezed and by +5 meV when stretched, so its dE/d ln V is 0.22 eV and its dE/dP is −12.2 meV per GPa.", "A slope of under 1 eV in the volume is within the method's error, so even its sign is unsure."]}, "run_times": {"this_property": ["r²SCAN+rVV10 relaxation in a fixed cell, 5 runs (28 atoms, 50 k-points): from 14 s (1 step) to 30 s (4 steps) on 16 vCPUs (AMD EPYC), summing to 1.8 min.", "r²SCAN+rVV10 single point with band energies, 3 runs (28 atoms, 3×3×3 k-mesh, bands at 23 k-points): 15 s each on 16 vCPUs (AMD EPYC), summing to 45 s.", "Together these used 41 vCPU-minutes."]}}